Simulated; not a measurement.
{"step": "NH3* + Br* → NH2* + HBr*", "face": "Al₃Ta(110)", "about": "Part of a network of reactions for the thermal atomic layer deposition of Al3Ta on itself. The slab was cut from the crystal at rev-vdW-DF2's lattice (a = 3.846, c = 8.550 Å), and is 8.1 Å thick, with its lowest 57% of atoms held and Al outermost. In rev-vdW-DF2 it had the lowest surface energy of 23 endings of 9 low-index faces that aren't polar, each in its smallest cell, at chemical potentials midway between those of the film's equilibria with its two neighbouring solids. In rev-vdW-DF2's tests of this slab with Cl, CO and an adatom, a finer k-mesh than the energies' moved an energy of adsorption by up to 0.01 eV (0.7%), a wider cell (where the site was the same) by 0.01 eV (0.6%), and more held layers by 0.04 eV (2.3%), where the percentages are of those energies' mean size.", "method": "Plane-wave PAW DFT in our DFT code. rev-vdW-DF2 made the structures and vibrations, from starts that learned potentials proposed, and r²SCAN+rVV10, optB88-vdW and RPBE are single points on those structures. optB88-vdW is close kin to rev-vdW-DF2, so their agreement shows little, and RPBE has no dispersion, so it binds large fragments too weakly. A star marks what is adsorbed. Each fragment is alone in its cell on a clean face, where a film that grows is crowded and rough. Energies are electronic, with no zero-point energy unless they say so. The slab is Al66Ta18, with its lowest 48 atoms held, in a cell of 1.40 nm² by 25 Å, with a dipole correction. Its k-mesh is 2×2 shifted for structures and 3×3 for energies, which are extrapolated from a Gaussian smearing of 0.2 eV. Each energy had a search for lower electronic states. rev-vdW-DF2's also tested for a magnet, and the other methods have spin only where it found one. Wavenumbers are with the slab held still, so by the reduced mass the stretch of a bond to one of its atoms is too low, by up to about half where that atom is much the lighter. Reactants and products are each at their lowest found, and apart, from runs that aren't among those timed here. Atoms count as bonded within 1.22 times the sum of their covalent radii plus 0.1 Å, and hollows of different stacking aren't told apart.", "search": "The learned potential PET-MAD began 18 scans and 40 guesses with the bonds half made, and refined the lowest, which it also tried at 24 other places. Another learned potential climbed from 32 copies of the lowest tops. DFT tried 1 of the lowest paths, and a lower one may exist. Moves between sites and conformers are taken to be faster than the step. One calculator jumped between all these structures, which is the likely cause of any warning on its trajectory's energy.", "known_errors": ["Against 15 barriers of small molecules on Ru, Rh, Ir and NiAl, derived from measurements (three are those of functionals that match molecular beams, one of them RPBE), the mean absolute error was 0.41 eV (46% of the mean size) in rev-vdW-DF2, 0.50 (55%) in r²SCAN+rVV10, 0.35 (39%) in optB88-vdW and 0.16 (18%) in RPBE. On average rev-vdW-DF2 put the 7 from the gas 0.56 eV (77%) too low, the 5 splittings on the surface 0.29 eV (31%) too low and the 3 recombinations 0.28 eV (22%) too high. In rev-vdW-DF2, 29 differences between them of over 0.2 eV (0.87 on average) were 58% off, and 86% had the right sign. So rev-vdW-DF2 missed our pass mark (0.2 eV and 25%, with differences under 50% off and 85% right in sign). RPBE met it. Trends between faces are barely tested. No measured case had a halogen, a precursor or a large ligand, or was on Mo or a silicide.", "A random 162 steps were searched again on PET-MAD alone, about three times as hard and from another seed. In rev-vdW-DF2 its top was over 0.1 eV lower (about 14% of a typical barrier) in 24, and that much higher in 11. Only 10 of the lower ones were converged saddles that lead to the products, and those were at most 0.5 eV lower.", "As a test of the program alone, VASP made r²SCAN+rVV10 single points on the same structures for 1099 steps of smaller fragments without spin. Its barriers differed from our DFT code's by a mean 0.004 eV (0.6% of their mean size), and by at most 0.03."], "outcome": "The top is a saddle that was converged on DFT's forces, with a negative curvature along its mode. DFT relaxations from its two sides gave the structures before and after it. Those could stop at 0.05 eV/Å, so either may be a shelf and no true minimum.", "top_above_the_reactants_eV": {"rev-vdW-DF2": 1.4, "r²SCAN+rVV10": 1.51, "optB88-vdW": 1.41, "RPBE": 1.47, "range": "0.11 eV, 8% of their mean size (0.11 eV without RPBE)"}, "reaction_energy_eV": {"rev-vdW-DF2": 1.08, "r²SCAN+rVV10": 1.17, "optB88-vdW": 1.07, "RPBE": 1.12, "range": "0.10 eV, 9% of their mean size (0.10 eV without RPBE)", "signs": "agree"}, "rates": {"about": "By transition-state theory, at kT/h over the highest in free energy of the top and the two sides, with no tunnelling, diffusion or count of equivalent paths. Where two fragments meet, a constant is per site, and is to be multiplied by both coverages. The adsorbate's atoms vibrate harmonically on a rigid slab, with imaginary modes and those under 50 cm⁻¹ raised to that, which understates the entropy of what is loosely bound.", "°C": [200, 300, 400], "forward": {"rev-vdW-DF2_zero_point_change_to_the_top_eV": -0.16, "rev-vdW-DF2_prefactor_over_the_top_at_300_°C_per_s": "4.9e+11", "log10_rate_constant_per_s": {"rev-vdW-DF2": [-1.6, 0.7, 2.4], "r²SCAN+rVV10": [-2.7, -0.2, 1.6], "optB88-vdW": [-1.6, 0.7, 2.4], "RPBE": [-2.3, 0.2, 1.9], "range": [1.1, 0.9, 0.8], "range_without_RPBE": [1.1, 0.9, 0.8]}}, "backward": {"rev-vdW-DF2_zero_point_change_to_the_top_eV": 0.0, "rev-vdW-DF2_prefactor_over_the_top_at_300_°C_per_s": "1.5e+12", "log10_rate_constant_per_s": {"rev-vdW-DF2": [8.8, 9.4, 9.8], "r²SCAN+rVV10": [8.6, 9.2, 9.6], "optB88-vdW": [8.7, 9.3, 9.7], "RPBE": [8.5, 9.1, 9.6], "range": [0.3, 0.3, 0.2], "range_without_RPBE": [0.2, 0.2, 0.2]}}}, "in_rev-vdW-DF2": {"apart": {"NH3*": "N to 1 Al", "Br*": "Br to 2 Al", "HBr*": "no bond to the slab", "NH2*": "N to 2 Al"}, "along_the_path": {"before": {"eV_against_the_top_on_the_structures_mesh": -1.59, "parting_N1–H2_Å": 1.04, "forming_H2–Br5_Å": 2.35, "bonded": "N to 1 Al; Br to 1 Al"}, "top": {"eV_against_the_top_on_the_structures_mesh": 0.0, "parting_N1–H2_Å": 1.74, "forming_H2–Br5_Å": 1.54, "bonded": "N to 2 Al; Br to 1 Al"}, "after": {"eV_against_the_top_on_the_structures_mesh": -0.39, "parting_N1–H2_Å": 3.43, "forming_H2–Br5_Å": 1.49, "bonded": "N to 2 Al"}}, "at_the_top": {"bonds_to_the_slab_Å": {"N1–Al(s)": [1.97, 2.38], "Br5–Al(s)": [2.98]}, "own_bonds_Å": {"N1–H3": 1.03, "N1–H4": 1.03, "H2–Br5": 1.54}, "bader_charge_e": -0.88, "bader_charges_e": {"N1": -1.48, "H2": 0.23, "H3": 0.36, "H4": 0.36, "Br5": -0.36}, "work_function_eV": {"clean": 4.01, "with_it": 3.91}, "largest_move_of_a_slab_atom_Å": 0.08, "wavenumbers_cm-1": "291i 23 48 66 137 399 525 586 604 798 885 1469 1480 3326 3433", "structure_Å": "N1 0.00 0.00 1.73; H2 1.57 -0.17 2.46; H3 -0.16 0.87 2.25; H4 -0.32 -0.80 2.29; Br5 3.01 -0.37 2.95; Al(s) -1.68 -0.19 0.06; Al(s) 1.00 -0.17 0.05; Al(s) 3.74 -0.18 0.06"}}, "notes_on_the_results": {"doubts": ["The minimum just before the top, with the reactants side by side, lies 0.19 eV below them apart, so the barrier from there is that much higher."]}, "run_times": ["a search for a fragment's poses with the learned potential PET-MAD (88 atoms): 133 s on 16 vCPUs (Intel Xeon).", "a search for a step's saddles with the learned potential PET-MAD (89 atoms): 2,084 s on 16 vCPUs (AMD EPYC).", "rev-vdW-DF2 search for a saddle and its ends in our DFT code, with the learned potential PET-MAD choosing the steps (89 atoms): 670 s on 16 vCPUs (Intel Xeon).", "rev-vdW-DF2 relaxation of a slab in our DFT code (84 atoms): 35 s on 16 vCPUs (AMD EPYC).", "rev-vdW-DF2 single point on a slab in our DFT code, with a search for lower electronic states, 3 runs (84 to 89 atoms): 18 to 320 s each on 16 vCPUs (AMD EPYC).", "r²SCAN+rVV10 single point on a slab in our DFT code, with a search for lower electronic states, 2 runs (84 to 89 atoms): 126 to 424 s each on 16 vCPUs (AMD EPYC, Intel Xeon).", "optB88-vdW single point on a slab in our DFT code, with a search for lower electronic states, 2 runs (84 to 89 atoms): 29 to 47 s each on 16 vCPUs (AMD EPYC).", "RPBE single point on a slab in our DFT code, with a search for lower electronic states, 2 runs (84 to 89 atoms): 28 to 33 s each on 16 vCPUs (AMD EPYC).", "searches for saddles and their ends with a learned potential, and not DFT (89 atoms): 10 s on one shared H100.", "rev-vdW-DF2 force constants of an adsorbate by finite differences in our DFT code (89 atoms): 530 s on 16 vCPUs (AMD EPYC)."]}